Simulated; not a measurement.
{"formula": "GeS2", "space_group": "P2_1/c", "property": "relaxed structure and ground state", "method": {"name": "vdW-DF-cx", "program": "VASP 6.6.1", "in_general": "The crystal is relaxed with density functional theory in VASP, a plane-wave PAW code, using vdW-DF-cx, a nonlocal van der Waals functional, with spin. DFT starts from a learned potential's guess (PET-MAD or PET-OMat) where that lies near the starting structure, and from the starting structure too where the guess goes far. A few collinear magnetic orders are tried wherever a moment survives, and the relaxation keeps the starting symmetry unless such an order lowers it. All this is at 0 K, for perfectly ordered crystals, without zero-point energy, spin–orbit coupling or a Hubbard U. VASP gives the energies, forces and stresses, and our own optimiser moves the atoms and the cell, with the stress corrected for the finite cutoff."}, "values": {"volume_Å3_per_atom": 25.68, "density_g_per_cm3": 2.95, "formation_energy_eV_per_atom": -0.34, "band_gap_eV": 2.26, "least_direct_gap_eV": 2.26, "magnetic_order": "none"}, "structure": {"cell": {"a": 6.713, "b": 16.125, "c": 11.387, "beta": 90.73}, "sites": [["Ge", "4e", 0.157, 0.1529, 0.2805], ["Ge", "4e", 0.1747, 0.6925, 0.7734], ["Ge", "4e", 0.3279, 0.151, 0.7233], ["Ge", "4e", 0.3413, 0.5022, 0.7033], ["S", "4e", 0.0733, 0.1712, 0.6], ["S", "4e", 0.1719, 0.6766, 0.2092], ["S", "4e", 0.1762, 0.6085, 0.6178], ["S", "4e", 0.2225, 0.0353, 0.3795], ["S", "4e", 0.272, 0.1144, 0.1041], ["S", "4e", 0.3325, 0.2445, 0.8669], ["S", "4e", 0.3291, 0.0245, 0.8041], ["S", "4e", 0.4197, 0.665, 0.9015]], "relaxed_in": "vdW-DF-cx", "starting_structure": "a measured one from the Crystallography Open Database", "before_relaxation": {"space_group": "P2_1/c", "cell": {"a": 6.72, "b": 16.101, "c": 11.436, "beta": 90.88}, "sites": [["Ge", "4e", 0.157, 0.1531, 0.2787], ["Ge", "4e", 0.1734, 0.6927, 0.7777], ["Ge", "4e", 0.3286, 0.1514, 0.7202], ["Ge", "4e", 0.3396, 0.5026, 0.7057], ["S", "4e", 0.0728, 0.1681, 0.6], ["S", "4e", 0.1687, 0.6773, 0.2141], ["S", "4e", 0.1767, 0.6091, 0.6236], ["S", "4e", 0.221, 0.037, 0.3774], ["S", "4e", 0.2708, 0.1126, 0.1067], ["S", "4e", 0.3274, 0.2436, 0.8631], ["S", "4e", 0.3339, 0.0255, 0.7989], ["S", "4e", 0.4211, 0.6684, 0.902]]}}, "measured": ["Measured at an unlisted temperature: a = 6.720 Å, b = 16.101 Å, c = 11.436 Å and β = 90.88° (Dittmar and Schäfer, Acta Crystallographica B 31, 2060, 1975; COD 2106673). The relaxed volume is 0.4% smaller. In the measured cell, the relaxed fractional coordinates put every atom within 0.07 Å of its measured place."], "notes_on_the_results": {"notes": ["Relaxed GeS₂: space group P2_1/c, 48 atoms in the primitive cell, 25.68 Å³ per atom, 2.95 g/cm³", "Neighbours: Ge1, Ge2, Ge3 and Ge4 have 4 S at 2.22 to 2.26 Å [GeS₄ tetrahedron, angles 96 to 116°]. S1, S2, S3, S4, S5, S6, S7 and S8 have 2 Ge at 2.22 to 2.26 Å (81 to 101° apart). The shortest Ge–Ge distance is 2.93 Å.", "The strongest bonds, judged by their lengths, form layers, and the shortest contact between those is S–S at 3.43 Å.", "DFT ends in this structure both from the starting structure and from a learned potential's guess.", "Formation energy: −0.340 eV per atom, from Ge (space group Fd-3m) and orthorhombic S₈ (space group Fddd).", "Magnetism: no moments survive from a start with parallel spins.", "Band gap (vdW-DF-cx): 2.26 eV, direct, at a point near k = (0, 0, 0.11). Here k is in the reciprocal axes of the conventional cell."]}, "run_times": {"this_calculation": ["The learned potential PET-MAD, first guess at the structure, which DFT may not use (48 atoms): 14 s on 4 vCPUs (Intel Xeon).", "VASP, vdW-DF-cx single point, 2 runs (48 atoms, spin-polarised, light settings): 4.5 min (4 k-points) and 5.2 min (6 k-points) on 32 vCPUs (Intel Xeon).", "The learned potential PET-OMat, finite-difference Hessian to precondition DFT's relaxation, 4 runs (48 atoms): 13 to 24 s each on 4 vCPUs (AMD EPYC), summing to 74 s.", "VASP, vdW-DF-cx relaxation, 4 runs (48 atoms): from 9.8 min (4 k-points, 4 steps) to 48 min (24 k-points, 6 steps) on 32 vCPUs, summing to 94 min.", "VASP, vdW-DF-cx single point with band energies (48 atoms, 8 k-points, bands at 59 k-points): 27 min on 32 vCPUs (Intel Xeon).", "Together these used 70 vCPU-hours."]}}